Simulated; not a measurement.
{"conductor": "Mo (bcc)", "boundary": "Σ13 (431)[-111] symmetric tilt boundary", "disorientation_deg": 27.8, "guest": "W", "series": ["The resistance that guests add to the Σ13 (431)[-111] symmetric tilt boundary of Mo (bcc)", "The resistance that W adds to conductors' grain boundaries"], "method": "Landauer transmission at zero bias between two semi-infinite perfect crystals, from plane-wave PAW DFT in our DFT code, in r²SCAN, PBEsol and LAK (the meta-GGA of Lebeda, Aschebrock and Kümmel), all on one structure. The junction's potential comes from a slab of 78 atoms, with about 15 Å or more of each crystal, k-points that span 38 Å or more, a Gaussian smearing of 0.1 eV and no search for lower electronic states. Each crystal's potential comes from a bulk run of its own. The plane waves fade out smoothly around 450 eV in r²SCAN, 330 eV in PBEsol and 570 eV in LAK. The conductance per area, G, is averaged over the electrons' energies at 300 K, with the atoms at rest, and is summed over 1,185 inequivalent k-points in r²SCAN, which the program refined. With G₁ and G₂ the perfect crystals' ballistic conductances, the specific resistance is 1/G − (1/G₁ + 1/G₂)/2, a formula that takes the arriving electrons' directions to be randomised. 1 fΩ m² is 10⁻¹⁵ Ω m². Those sizes and methods are of the cell with 3.95 guests per nm². The clean boundary has the same cutoffs, in its own repeat.", "structure_found_by": "The clean boundary is flat, ordered and at 0 K. 2,399 trials on interatomic potentials, ranked by the learned potential PET-MAD, proposed its forms. r²SCAN relaxed the best in a periodic bicrystal, whose boundaries are about 13 Å apart, and this is the lowest that ended soundly, or the simplest that ties with it. It was then set between two perfect crystals at r²SCAN's lattice, which were held at the offset of that bicrystal's grains, and r²SCAN relaxed the 19 Å between them again, in a slab with about 7 Å or more of each. At 0.99 guests per nm², a learned potential proposed the guest's sites, r²SCAN relaxed 6 of them, and the lowest sound one was taken. Each denser cell starts from that site in a smaller repeat, with no new search, so it needn't be the lowest form at its coverage, and whether it would form wasn't calculated. Every cell was relaxed as a bicrystal with guests at one of its two boundaries, whose grains could part and slide, and then between perfect crystals as the clean one was. The guests are an ordered array, and not a random one. The dilute guest had no moment over 0.1 μB, so no cell has spin.", "tests": "On 15 ordered grain boundaries in 11 conductors, 25 Å of each crystal in the slab changed the resistance by at most 0.5%. Relaxing a region about 10 Å thicker around each of those boundaries changed its resistance by at most 2%. As a second code, SIESTA with TBtrans repeated 200 of our smaller ordered boundaries in PBEsol, on the same structures and by the same formula. Of those, 95 had a guest, and 183 were drawn at random. It gave no result on 2 more. Our DFT code's whole resistance differed from SIESTA's by a median 1.3%, and by at most 20%. In seven null tests, in which the guest was the host's own atom in a shaken supercell, the resistance came within 1.5% of the clean boundary's, and our margin for a real change is twice that. Without the refined run, what the guests add in the main method moved by a median 0.2% of the clean boundary's resistance, and by at most 3%, in 51 cells of 19 cases. A null test at copper's coherent twin was then 3.6% off, so without that run the margin is 7% at a boundary that reflects under a tenth.", "lab_check": "We found no usable measurement of what a known amount of an impurity adds to a boundary's resistance. On elemental metals' clean boundaries this method missed its lab check, as in earlier studies, since real polycrystals resisted up to several times as much.", "the_dilute_site": {"about": "In r²SCAN, PBEsol and RPBE, on r²SCAN's structures, scaled to each method's lattice, at a fixed length and at 0 K. A negative energy favours the boundary over the guest's lowest site in the bulk. In 20 tests, twice the area moved such an energy by about 0.04 eV on average (3 to 6% of the mean size), and by 0.2 eV at most. The lab check above isn't of these energies.", "sort": "in place of Mo", "distance_from_the_boundary's_plane_A": 3.46, "segregation_energy_eV": {"r²SCAN": 0.02, "PBEsol": 0.02, "RPBE": 0.02}}, "by_coverage": [{"guests_per_nm2": 0.99, "guests'_spacing_along_their_rows_and_between_those_A": [10.3, 9.8], "doubts": ["Some of these results are doubtful; see the notes after them."], "results": {"r²SCAN": {"specific_resistance_fOhm_m2": 0.809, "conductance_per_fOhm_m2": 0.6051, "perfect_crystal's_ballistic_conductance_per_fOhm_m2": 1.18, "percent_of_channels_reflected": 48.9, "program's_estimate_of_the_k_sum's_error_in_the_conductance_percent": 0.8}, "PBEsol": {"specific_resistance_fOhm_m2": 0.77, "conductance_per_fOhm_m2": 0.6309, "perfect_crystal's_ballistic_conductance_per_fOhm_m2": 1.23, "percent_of_channels_reflected": 48.6, "program's_estimate_of_the_k_sum's_error_in_the_conductance_percent": 0.9}, "LAK": {"specific_resistance_fOhm_m2": 0.859, "conductance_per_fOhm_m2": 0.5758, "perfect_crystal's_ballistic_conductance_per_fOhm_m2": 1.14, "percent_of_channels_reflected": 49.5, "program's_estimate_of_the_k_sum's_error_in_the_conductance_percent": 0.8}}, "clean_boundary's_specific_resistance_fOhm_m2": {"r²SCAN": 0.811, "PBEsol": 0.771, "LAK": 0.863}, "added_resistance_fOhm_m2": {"r²SCAN": -0.002, "PBEsol": 0.0, "LAK": -0.004}, "added_as_percent_of_the_clean": {"r²SCAN": 0, "PBEsol": 0, "LAK": 0}, "agreement": "The change is within our margin of 3% in every method.", "in_r²SCAN": {"guest's_neighbours_within_1.25_times_its_shortest_bonds_A": {"Mo": [2.66, 2.73, 2.73, 2.74, 2.76, 2.77, 2.77, 2.81, 3.09, 3.13, 3.16, 3.16, 3.19, 3.21]}, "widening_over_the_clean_boundary_A": 0.0, "grains'_slide_from_the_start_A": 0.0, "largest_change_in_a_distance_under_3.5_A_from_the_start_A": 0.01, "guest's_Bader_charge_e": -0.17}, "notes_on_the_results": {"doubts": ["In r²SCAN and PBEsol and LAK this cell or the clean one lacks the second, refined self-consistent run, so their difference is less sure.", "In the transmission's longer slab r²SCAN leaves a force of 0.11 eV/Å on a relaxed atom."]}}, {"guests_per_nm2": 3.95, "guests'_spacing_along_their_rows_and_between_those_A": [2.7, 9.3], "doubts": ["Some of these results are doubtful; see the notes after them."], "results": {"r²SCAN": {"specific_resistance_fOhm_m2": 0.821, "conductance_per_fOhm_m2": 0.5999, "perfect_crystal's_ballistic_conductance_per_fOhm_m2": 1.18, "percent_of_channels_reflected": 49.3, "program's_estimate_of_the_k_sum's_error_in_the_conductance_percent": 0.7}, "PBEsol": {"specific_resistance_fOhm_m2": 0.779, "conductance_per_fOhm_m2": 0.6265, "perfect_crystal's_ballistic_conductance_per_fOhm_m2": 1.22, "percent_of_channels_reflected": 48.8, "program's_estimate_of_the_k_sum's_error_in_the_conductance_percent": 0.7}, "LAK": {"specific_resistance_fOhm_m2": 0.878, "conductance_per_fOhm_m2": 0.5694, "perfect_crystal's_ballistic_conductance_per_fOhm_m2": 1.14, "percent_of_channels_reflected": 50.0, "program's_estimate_of_the_k_sum's_error_in_the_conductance_percent": 0.7}}, "clean_boundary's_specific_resistance_fOhm_m2": {"r²SCAN": 0.811, "PBEsol": 0.771, "LAK": 0.863}, "added_resistance_fOhm_m2": {"r²SCAN": 0.011, "PBEsol": 0.009, "LAK": 0.015}, "added_as_percent_of_the_clean": {"r²SCAN": 1, "PBEsol": 1, "LAK": 2}, "agreement": "The change is within our margin of 3% in every method.", "in_r²SCAN": {"guest's_neighbours_within_1.25_times_its_shortest_bonds_A": {"Mo": [2.66, 2.75, 2.75, 2.77, 2.77, 2.81, 3.09, 3.13, 3.16, 3.16, 3.19, 3.21], "W": [2.73, 2.73]}, "widening_over_the_clean_boundary_A": 0.0, "grains'_slide_from_the_start_A": 0.01, "largest_change_in_a_distance_under_3.5_A_from_the_start_A": 0.07, "guest's_Bader_charge_e": -0.15}, "notes_on_the_results": {"doubts": ["In r²SCAN and PBEsol and LAK this cell or the clean one lacks the second, refined self-consistent run, so their difference is less sure.", "In the transmission's longer slab r²SCAN leaves a force of 0.11 eV/Å on a relaxed atom."]}}], "the_boundary": {"about": "In r²SCAN, for the clean boundary in the periodic bicrystal. A bond joins atoms within 3.8 Å. An atom is disturbed if its neighbours lie, as a root mean square, over a tenth of the shortest bond from their places in either grain.", "lattice_constants_A": [3.151, 3.151, 3.151], "energy_J_m2": 1.931, "excess_volume_A3_per_A2": 0.25, "repeat's_area_A2": 25.3, "the_boundary's_plane_is": "a glide plane", "disturbed_atoms_per_nm2": 31.6, "net_bonds_missing_per_nm2": 7.9, "shortest_distances_A": {"bicrystal": {"Mo–Mo": 2.49}, "bulk": {"Mo–Mo": 2.73}}}, "structure_at_3.95_guests_per_nm2": {"guest's_place_among_the_atoms_between_counted_from_0": 9, "repeat_in_the_plane_A": [[2.7287, 0.0, 0.0], [0.9096, 9.2756, 0.0]], "lower_crystal": {"fills_the_heights_below_A": 3.212, "vectors_A": [[2.7287, 0.0, 0.0], [0.9096, 9.2756, 0.0], [-0.9096, 2.4973, 0.6179]], "atoms_A": [["Mo", 2.496, 5.704, 5.993]]}, "atoms_between_A": [["Mo", 1.592, 4.989, 3.519], ["Mo", 3.395, 7.486, 4.144], ["Mo", 1.582, 0.699, 4.754], ["Mo", 0.671, 3.196, 5.369], ["Mo", 2.491, 5.699, 5.981], ["Mo", 1.568, 8.203, 6.629], ["Mo", 2.509, 1.412, 7.224], ["Mo", 1.589, 3.919, 7.827], ["Mo", 0.671, 6.427, 8.45], ["W", 2.48, 8.928, 9.146], ["Mo", 0.703, 2.118, 9.66], ["Mo", 2.512, 4.659, 10.277], ["Mo", 1.48, 7.061, 10.902], ["Mo", 2.489, 0.415, 11.687], ["Mo", 1.721, 2.966, 11.988], ["Mo", 2.181, 7.621, 13.232], ["Mo", 2.95, 5.071, 13.502], ["Mo", 1.028, 2.444, 14.321], ["Mo", 2.065, 0.039, 14.941], ["Mo", 1.169, 6.763, 15.551], ["Mo", 2.023, 4.31, 16.063], ["Mo", 0.219, 1.807, 16.765], ["Mo", 2.05, 8.572, 17.384], ["Mo", 2.968, 6.066, 17.988], ["Mo", 1.119, 3.584, 18.581], ["Mo", 2.041, 1.078, 19.23], ["Mo", 1.129, 7.851, 19.842], ["Mo", 2.042, 5.354, 20.456], ["Mo", 2.946, 2.866, 21.066], ["Mo", 1.143, 0.369, 21.692]], "upper_crystal": {"fills_the_heights_above_A": 21.999, "vectors_A": [[-2.7287, 0.0, 0.0], [-0.9096, -9.2756, 0.0], [0.9096, -2.4973, 0.6179]], "atoms_A": [["Mo", 2.046, 1.084, 19.218]]}}, "notes_on_the_results": {"doubts": ["In r²SCAN the guest hardly binds to this boundary, if at all, so it wouldn't gather there. Its site lies 3.5 Å from the plane, inside a grain."]}, "run_times": ["r²SCAN relaxation between two leads, in our DFT code (52 atoms): 11 s on one H200.", "r²SCAN relaxation of a bicrystal and its third vector, in our DFT code (160 atoms): 19 s on one H100.", "r²SCAN relaxation of a bicrystal and its third vector, in our DFT code (160 atoms): 113 s on 32 vCPUs (Intel Xeon).", "r²SCAN relaxation between two leads, in our DFT code, 2 runs (52 to 208 atoms): 17 to 31 s each on one H100.", "r²SCAN transmission in our DFT code, 2 runs (78 to 312 atoms): 100 to 640 s each on one H100.", "PBEsol transmission in our DFT code, 3 runs (78 to 312 atoms): 80 to 549 s each on one H100.", "LAK transmission in our DFT code, 2 runs (78 to 312 atoms): 127 to 1,142 s each on one H100.", "r²SCAN transmission in our DFT code (78 atoms): 1,476 s on 32 vCPUs (AMD EPYC 9755).", "LAK transmission in our DFT code (78 atoms): 1,971 s on 32 vCPUs (AMD EPYC 9755).", "r²SCAN relaxation of a bicrystal and its third vector, in our DFT code, 2 runs (40 atoms): 51 to 77 s each on 16 vCPUs (AMD EPYC, Intel Xeon)."]}